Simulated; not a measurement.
{"series": "Ions by the loss of H from MH3Ph, in the gas", "what_changes": "the central atom, M", "about": "These values are gathered from the members' own records, and the series may have further members that aren't given here. A pair of members is compared in the methods that have both. The methods disagree on it if two put it in opposite orders, each by more than any stated margin, and it's otherwise too close to tell if one is within that margin. Signs are counted likewise. A percentage is null where the mean size is within the margin. Agreement between methods doesn't show that they're right.", "quantities": [{"quantity": "the threshold at 0 K of dissociative attachment, with the electron on what is lost, in eV", "methods_and_checks": ["A threshold is the least energy that an electron has to bring for the parts at rest, with no barrier or resonance calculated, and a negative one means that the step gives out energy. Single points in PySCF, in a triple-zeta basis with diffuse functions (quadruple zeta for CCSD(T)), on ωB97X-D3(BJ) structures, with a shared spin–orbit shift and, unless the value is vertical, zero-point energy. A member may never have been made. Each ion has the lowest form that any start reached. Other isomers weren't searched for, and may lie lower. Thresholds of attachment aren't checked against measurements."], "members": [{"member": "e⁻ + SiH3Ph → SiH2Ph + H⁻", "ωB97M-V": 3.1, "PBE0-D3(BJ)": 3.03, "r²SCAN-D4": 2.93, "B2GP-PLYP-D3(BJ)": 3.27, "CCSD(T)": 3.12}, {"member": "e⁻ + GeH3Ph → GeH2Ph + H⁻", "ωB97M-V": 2.73, "PBE0-D3(BJ)": 2.78, "r²SCAN-D4": 2.69, "B2GP-PLYP-D3(BJ)": 2.96, "CCSD(T)": 2.82}, {"member": "e⁻ + SnH3Ph → SnH2Ph + H⁻", "ωB97M-V": 2.42, "PBE0-D3(BJ)": 2.47, "r²SCAN-D4": 2.37, "B2GP-PLYP-D3(BJ)": 2.6, "CCSD(T)": 2.47}], "agreement": {"margin": 0.05, "all methods": {"on_each_member's_sign": {"agree": 3, "disagree": 0}, "on_each_pair's_order": {"agree": 3, "disagree": 0}}, "PBE0-D3(BJ) against ωB97M-V": {"on_each_member's_sign": {"agree": 3, "disagree": 0}, "on_each_pair's_order": {"agree": 3, "disagree": 0}, "mean_difference": 0.01, "mean_absolute_difference_as_percent_of_the_mean_size": 2.1, "mean_absolute_difference_in_changes_between_members_as_percent_of_their_mean_size": 17.6}, "r²SCAN-D4 against ωB97M-V": {"on_each_member's_sign": {"agree": 3, "disagree": 0}, "on_each_pair's_order": {"agree": 3, "disagree": 0}, "mean_difference": -0.0867, "mean_absolute_difference_as_percent_of_the_mean_size": 3.2, "mean_absolute_difference_in_changes_between_members_as_percent_of_their_mean_size": 19.1}, "B2GP-PLYP-D3(BJ) against ωB97M-V": {"on_each_member's_sign": {"agree": 3, "disagree": 0}, "on_each_pair's_order": {"agree": 3, "disagree": 0}, "mean_difference": 0.193, "mean_absolute_difference_as_percent_of_the_mean_size": 7.0, "mean_absolute_difference_in_changes_between_members_as_percent_of_their_mean_size": 8.8}, "CCSD(T) against ωB97M-V": {"on_each_member's_sign": {"agree": 3, "disagree": 0}, "on_each_pair's_order": {"agree": 3, "disagree": 0}, "mean_difference": 0.0533, "mean_absolute_difference_as_percent_of_the_mean_size": 1.9, "mean_absolute_difference_in_changes_between_members_as_percent_of_their_mean_size": 10.3}}}, {"quantity": "the threshold at 0 K of dissociative ionisation, in eV", "methods_and_checks": ["A threshold is the least energy that an electron has to bring for the parts at rest, with no barrier or resonance calculated, and a negative one means that the step gives out energy. Single points in PySCF, in a triple-zeta basis with diffuse functions (quadruple zeta for CCSD(T)), on ωB97X-D3(BJ) structures, with a shared spin–orbit shift and, unless the value is vertical, zero-point energy. A member may never have been made. Each ion has the lowest form that any start reached. Other isomers weren't searched for, and may lie lower. The check that follows covers only the members that are marked as within it. On 16 measured thresholds of dissociative ionisation (of halomethanes, three hydrides and three carbonyls), ωB97M-V is off by a mean of 0.25 eV (2.1%), which passes the limit of 3% that was set beforehand, as do its trends."], "members": [{"member": "e⁻ + SiH3Ph → SiH2Ph⁺ + H + 2 e⁻", "ωB97M-V": 10.53, "PBE0-D3(BJ)": 10.45, "r²SCAN-D4": 10.51, "B2GP-PLYP-D3(BJ)": 10.43, "CCSD(T)": 10.64}, {"member": "e⁻ + GeH3Ph → GeH2Ph⁺ + H + 2 e⁻", "ωB97M-V": 10.26, "PBE0-D3(BJ)": 10.15, "r²SCAN-D4": 10.24, "B2GP-PLYP-D3(BJ)": 10.15, "CCSD(T)": 10.37}, {"member": "e⁻ + SnH3Ph → SnH2Ph⁺ + H + 2 e⁻", "ωB97M-V": 9.92, "PBE0-D3(BJ)": 9.78, "r²SCAN-D4": 9.86, "B2GP-PLYP-D3(BJ)": 9.77, "CCSD(T)": 9.97}], "agreement": {"margin": 0.05, "all methods": {"on_each_member's_sign": {"agree": 3, "disagree": 0}, "on_each_pair's_order": {"agree": 3, "disagree": 0}}, "PBE0-D3(BJ) against ωB97M-V": {"on_each_member's_sign": {"agree": 3, "disagree": 0}, "on_each_pair's_order": {"agree": 3, "disagree": 0}, "mean_difference": -0.11, "mean_absolute_difference_as_percent_of_the_mean_size": 1.1, "mean_absolute_difference_in_changes_between_members_as_percent_of_their_mean_size": 9.8}, "r²SCAN-D4 against ωB97M-V": {"on_each_member's_sign": {"agree": 3, "disagree": 0}, "on_each_pair's_order": {"agree": 3, "disagree": 0}, "mean_difference": -0.0333, "mean_absolute_difference_as_percent_of_the_mean_size": 0.3, "mean_absolute_difference_in_changes_between_members_as_percent_of_their_mean_size": 6.6}, "B2GP-PLYP-D3(BJ) against ωB97M-V": {"on_each_member's_sign": {"agree": 3, "disagree": 0}, "on_each_pair's_order": {"agree": 3, "disagree": 0}, "mean_difference": -0.12, "mean_absolute_difference_as_percent_of_the_mean_size": 1.2, "mean_absolute_difference_in_changes_between_members_as_percent_of_their_mean_size": 8.2}, "CCSD(T) against ωB97M-V": {"on_each_member's_sign": {"agree": 3, "disagree": 0}, "on_each_pair's_order": {"agree": 3, "disagree": 0}, "mean_difference": 0.09, "mean_absolute_difference_as_percent_of_the_mean_size": 0.9, "mean_absolute_difference_in_changes_between_members_as_percent_of_their_mean_size": 9.8}}}, {"quantity": "the threshold at 0 K of dissociative attachment, with the electron on what remains, in eV", "methods_and_checks": ["A threshold is the least energy that an electron has to bring for the parts at rest, with no barrier or resonance calculated, and a negative one means that the step gives out energy. Single points in PySCF, in a triple-zeta basis with diffuse functions (quadruple zeta for CCSD(T)), on ωB97X-D3(BJ) structures, with a shared spin–orbit shift and, unless the value is vertical, zero-point energy. A member may never have been made. Each ion has the lowest form that any start reached. Other isomers weren't searched for, and may lie lower. Thresholds of attachment aren't checked against measurements."], "members": [{"member": "e⁻ + SiH3Ph → SiH2Ph⁻ + H", "ωB97M-V": 2.32, "PBE0-D3(BJ)": 2.22, "r²SCAN-D4": 2.23, "B2GP-PLYP-D3(BJ)": 2.37, "CCSD(T)": 2.33}, {"member": "e⁻ + GeH3Ph → GeH2Ph⁻ + H", "ωB97M-V": 1.74, "PBE0-D3(BJ)": 1.7, "r²SCAN-D4": 1.67, "B2GP-PLYP-D3(BJ)": 1.77, "CCSD(T)": 1.78}, {"member": "e⁻ + SnH3Ph → SnH2Ph⁻ + H", "ωB97M-V": 1.19, "PBE0-D3(BJ)": 1.12, "r²SCAN-D4": 1.09, "B2GP-PLYP-D3(BJ)": 1.13, "CCSD(T)": 1.15}], "agreement": {"margin": 0.05, "all methods": {"on_each_member's_sign": {"agree": 3, "disagree": 0}, "on_each_pair's_order": {"agree": 3, "disagree": 0}}, "PBE0-D3(BJ) against ωB97M-V": {"on_each_member's_sign": {"agree": 3, "disagree": 0}, "on_each_pair's_order": {"agree": 3, "disagree": 0}, "mean_difference": -0.07, "mean_absolute_difference_as_percent_of_the_mean_size": 4.0, "mean_absolute_difference_in_changes_between_members_as_percent_of_their_mean_size": 5.3}, "r²SCAN-D4 against ωB97M-V": {"on_each_member's_sign": {"agree": 3, "disagree": 0}, "on_each_pair's_order": {"agree": 3, "disagree": 0}, "mean_difference": -0.0867, "mean_absolute_difference_as_percent_of_the_mean_size": 5.0, "mean_absolute_difference_in_changes_between_members_as_percent_of_their_mean_size": 2.7}, "B2GP-PLYP-D3(BJ) against ωB97M-V": {"on_each_member's_sign": {"agree": 3, "disagree": 0}, "on_each_pair's_order": {"agree": 3, "disagree": 0}, "mean_difference": 0.00667, "mean_absolute_difference_as_percent_of_the_mean_size": 2.7, "mean_absolute_difference_in_changes_between_members_as_percent_of_their_mean_size": 9.7}, "CCSD(T) against ωB97M-V": {"on_each_member's_sign": {"agree": 3, "disagree": 0}, "on_each_pair's_order": {"agree": 3, "disagree": 0}, "mean_difference": 0.00333, "mean_absolute_difference_as_percent_of_the_mean_size": 1.7, "mean_absolute_difference_in_changes_between_members_as_percent_of_their_mean_size": 7.1}}}]}